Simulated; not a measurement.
{"material": "amorphous Sb₂₂Ge₁₄Se₆₄", "nominal_atomic_percent": {"Ge": 14.0, "Sb": 22.0, "Se": 64.0}, "how_its_cells_were_made": "A learned potential (a NEP) cooled 6 melts of about 100 atoms (starting temperature 1200 K) at 0.7 K/ps, under 0.3 GPa, and another, PET-MAD, annealed them. VASP, in r²SCAN+rVV10 without spin, then relaxed each glass's atoms and volume at 0 K. The melts were cooled under a load, which was chosen to bring six trial glasses near their measured densities. So fast a quench leaves more disorder than a real glass has, and the composition may really crystallise or unmix.", "cell": "Number 6 of 6. One cell's values scatter about the glass's.", "atoms_in_the_cell": {"Ge": 14, "Sb": 22, "Se": 64}, "structure": {"method": "A learned potential's quench, last relaxed in r²SCAN+rVV10 by our DFT code.", "cubic_cell_side_angstrom": 14.627, "positions_angstrom": {"Ge": [[4.31, 0.72, 5.66], [5.5, 4.82, 10.28], [0.41, 12.75, 0.39], [11.26, 6.29, 9.82], [5.41, 11.23, 3.26], [9.05, 4.1, 10.15], [0.02, 3.37, 12.93], [11.11, 1.67, 3.2], [10.23, 9.55, 10.5], [4.09, 12.02, 6.79], [8.7, 7.12, 2.41], [12.57, 3.24, 0.56], [14.36, 7.75, 5.87], [9.88, 0.54, 10.96]], "Sb": [[1.36, 5.73, 0.94], [12.71, 11.17, 7.14], [6.82, 9.2, 5.71], [9.51, 10.79, 2.92], [1.95, 2.29, 7.06], [0.39, 12.78, 11.07], [6.4, 13.86, 12.84], [7.53, 9.78, 12.83], [7.84, 5.54, 5.3], [2.72, 5.35, 4.67], [13.12, 1.35, 9.63], [9.18, 12.4, 8.7], [8.55, 1.86, 5.34], [4.73, 7.44, 12.6], [12.28, 6.8, 2.34], [11.51, 11.36, 14.29], [4.0, 2.38, 12.12], [12.84, 13.16, 3.38], [0.53, 9.31, 1.42], [3.58, 14.21, 1.64], [14.54, 5.47, 8.36], [2.46, 10.23, 9.62]], "Se": [[7.17, 0.82, 0.12], [1.91, 11.31, 7.31], [10.0, 0.34, 8.59], [6.9, 5.66, 2.84], [12.87, 13.64, 0.1], [9.01, 2.49, 11.89], [9.62, 14.6, 3.89], [0.62, 2.25, 10.94], [10.15, 11.35, 6.52], [14.6, 14.02, 8.82], [10.63, 8.77, 12.65], [12.53, 4.44, 13.15], [13.7, 7.46, 0.22], [0.58, 10.69, 13.86], [7.88, 9.72, 10.24], [4.9, 10.02, 12.47], [10.26, 6.2, 0.88], [6.74, 2.53, 3.52], [10.95, 8.29, 8.58], [10.84, 4.26, 8.58], [8.81, 13.29, 12.0], [3.73, 12.38, 4.46], [8.05, 9.22, 1.5], [9.61, 7.42, 4.6], [3.42, 3.78, 9.9], [7.15, 7.29, 13.52], [5.89, 0.36, 3.92], [6.09, 6.83, 6.63], [9.49, 6.1, 11.39], [4.84, 14.13, 7.64], [1.31, 7.59, 7.64], [14.52, 1.94, 0.2], [5.6, 10.47, 7.7], [2.72, 7.9, 0.71], [14.56, 10.34, 10.24], [0.69, 12.49, 2.74], [2.14, 14.1, 14.09], [0.7, 3.96, 5.52], [13.35, 9.7, 5.04], [13.39, 13.33, 5.89], [12.73, 6.18, 6.57], [7.44, 11.94, 4.23], [1.87, 4.87, 13.14], [13.39, 1.09, 3.43], [0.96, 7.22, 3.88], [5.31, 7.15, 10.06], [10.55, 2.11, 0.93], [5.66, 0.76, 10.92], [4.86, 11.98, 1.06], [12.17, 10.07, 1.75], [13.32, 4.4, 2.51], [2.93, 12.48, 10.83], [11.23, 11.7, 10.16], [9.43, 12.41, 0.89], [10.54, 3.42, 4.68], [12.11, 0.36, 11.77], [7.12, 3.87, 8.8], [4.39, 3.01, 6.35], [2.01, 0.43, 5.24], [13.49, 6.38, 10.61], [3.09, 4.29, 2.35], [5.83, 4.24, 12.58], [4.96, 1.54, 0.41], [5.06, 8.96, 3.82]]}}, "density": {"method": "The volume that VASP's r²SCAN+rVV10 gave after the learned potential's quench.", "known_error": "It was about 4% under the measured density in 32 chalcogenide glasses and films.", "g_per_cm3": 4.64}, "thermal_conductivity": {"method": "Calculated by the harmonic theory of Allen and Feldman, in r²SCAN+rVV10 without spin, by our plane-wave PAW DFT code. That relaxed the cell's atoms again at its volume, to 0.003 eV/Å, and found its force constants by perturbation theory, at 300 eV and Γ. They were interpolated to 4×4×4 wavevectors. The long-ranged forces of the Born charges are left out in this cell, where the filled and empty levels at that k-point, which may be a defect's, lie within 0.5 eV, and the levels there are smeared by 0.05 eV. A mode's diffusivity sums its couplings to the others by the heat flux, and we gave that sum's delta function a Gaussian's standard deviation of 0.36 meV, which is four spacings of the lower half of the modes. The modes have Bose–Einstein statistics, and the structure is frozen at every temperature. Anharmonicity, the long free paths of sound waves, any electrons' heat and a film's interfaces are left out.", "known_error": "It usually reads low, and it failed its check on changes. For about 35 chalcogenide glasses and films at room temperature, it gave a median of about 0.75 of the measured value, and 0.6 to 1.15 for eight in ten. Most bulk selenides read about 0.7, as did Ge₂Sb₂Te₅, the best-measured film, while one laboratory's films and two Te-rich glasses mostly read high. It followed the changes among bulk Ge–Ga–Se glasses, but among like tellurides it did worse than assuming none. Other temperatures are unchecked, and many such glasses soften or crystallise below 600 K.", "at_300_k_w_per_m_k": 0.129, "along_x_y_and_z_at_300_k_w_per_m_k": [0.125, 0.159, 0.103], "by_temperature_w_per_m_k": {"100 K": 0.118, "150 K": 0.124, "200 K": 0.127, "250 K": 0.128, "300 K": 0.129, "400 K": 0.13, "500 K": 0.13, "600 K": 0.13}}, "run_times": ["r²SCAN+rVV10 relaxation, perturbation theory and Allen–Feldman sums in our DFT code (100 atoms): 992 s on 16 vCPUs (AMD EPYC)."]}